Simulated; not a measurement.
{"formula": "ScTe", "space_group": "P6_3/mmc", "property": "Raman spectrum", "method": {"name": "harmonic modes at Γ, from force constants by displacements in r²SCAN+rVV10", "program": "The DFT code, with our own scripts for the modes and their symmetries", "known_error": "In our tests on 8 metals, half of 23 measured Raman lines were met within 2.1%, but three were 13 to 15% off."}, "notes": ["The lines' areas aren't calculated.", "The k-points can move a metal's low modes far: in our tests a denser mesh raised one by half in one metal, and made a large imaginary one real in another.", "The values leave out spin–orbit coupling."], "caution": "Some of these results are doubtful; see the notes after them.", "structure": {"cell": {"a": 4.116, "c": 6.901}, "sites": [["Sc", "2a", 0, 0, 0], ["Te", "2c", "1/3", "2/3", 0.25]], "relaxed_in": "r²SCAN+rVV10", "starting_structure": "a calculated one from the Materials Project"}, "values": {"lines_allowed_by_symmetry": 1, "strongest_line_cm-1": 122, "strongest_line_percent_of_area": null, "strongest_line_efficiency_1e-9_per_cm_per_sr": null, "total_efficiency_1e-9_per_cm_per_sr": null, "lines": [{"frequency_cm-1": 122, "symmetry": "E2g", "kinetic_energy_and_motion": "Te 100%"}], "optical_modes_by_where_symmetry_allows_them": {"Raman": "E2g", "infrared": "A2u + E1u", "neither Raman nor infrared": "B1g + B2u + E2u"}}, "ground_state": {"method": "r²SCAN+rVV10", "program": "dft", "energy_above_hull_meV_per_atom": 0, "magnetic_order": "none"}, "notes_on_the_results": {"notes": ["In r²SCAN+rVV10 the crystal has no gap, so any laser would be in resonance.", "A separate calculation of its harmonic spectrum, by frozen waves, found no imaginary mode at its own wavevectors.", "The remaining notes are on the crystal's structure and ground state.", "Another structure of this formula, a measured one (COD 2018282) in space group P6_3/mmc too but with its atoms arranged differently, lies 17 meV per atom above the crystal."]}, "run_times": {"this_property": ["r²SCAN+rVV10 finite-difference Γ-point phonons with their ground state (4 atoms, 2,560 k-points): 42 s on 16 vCPUs (AMD EPYC)."]}}